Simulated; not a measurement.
{"series": "on hydroxylated monoclinic HfO₂(-111), with 2.3 terminal OH and 2.3 bridging OH per nm²: MBr₄ binds at O–H and loses Br as HBr", "what_changes": "the central atom M", "about": "These values are gathered from the members' own records, and the series may have further members that aren't given here. A pair of members is compared in the methods that have both. The methods disagree on it if two put it in opposite orders, each by more than any stated margin, and it's otherwise too close to tell if one is within that margin. Signs are counted likewise. A percentage is null where the mean size is within the margin. Agreement between methods doesn't show that they're right.", "quantities": [{"quantity": "the barrier from the lowest earlier minimum on the surface to the saddle, in eV", "methods_and_checks": ["Plane-wave PAW DFT on slabs in VASP 6.6.1, with no zero-point terms. A learned potential proposed the structures, r²SCAN+rVV10 converged them, and any other method is a single point on those. This sort of step missed our check against measurements. Against 4 measured apparent activation energies, of silanes with silica's OH and of water with Al–CH₃, with zero-point terms added, r²SCAN+rVV10 was off by 0.27 eV on average (31% of their mean size), and too low in 2. On the same structures the error was 0.26 eV (30%) in HSE06-D3(BJ), 0.28 eV (33%) in rev-vdW-DF2, 0.48 eV (56%) in RPBE. Of 5 differences over 0.3 eV between those cases, r²SCAN+rVV10 had the right sign in 3, and was off by 0.45 eV (55%) on average. One reference was measured in supercritical CO₂, and one is our slope through two measured rates. No barrier of a metal precursor, or on a nitride, was checked. As a rough test of energies, one molecule's ligand exchanges in r²SCAN+rVV10 released this share of a whole cycle's measured heat, which includes the film's condensation: 72% for Al₂O₃. These checks, and any counts of repeated searches, are from calculations in our DFT code, another code. On our DFT code's structures for 81 cases, VASP's barriers and energies differed from that code's by a mean 0.016 eV in r²SCAN+rVV10 (1.4% of their mean size), by 0.009 eV or less in HSE06-D3(BJ) and RPBE (under 1%), and by 0.031 eV in rev-vdW-DF2 (3%). In the 38 quickest of 64 cases that were repeated whole, r²SCAN+rVV10's values differed by a median 0.013 eV (1%). But three of those searches ended with another path or site, and had values up to fourfold, or 1.5 eV, apart. RPBE has no dispersion term, so can put a state that dispersion binds, as it does a large adsorbed molecule, far too high. The methods' agreement is therefore also counted without it."], "members": [{"member": "Ge", "note": "Its own record lists a doubt. Its barrier is out of a deeper well, in which a ligand has passed to the surface.", "r²SCAN+rVV10": 0.8, "HSE06-D3(BJ)": 0.82, "rev-vdW-DF2": 0.71, "RPBE": 0.57}, {"member": "Si", "note": "Its value was withheld."}, {"member": "Sn", "note": "Its own record lists a doubt. Its barrier is out of a deeper well, in which a ligand has passed to the surface.", "r²SCAN+rVV10": 1.16, "HSE06-D3(BJ)": 1.2, "rev-vdW-DF2": 1.03, "RPBE": 1.36}, {"member": "Zr", "note": "Its own record lists a doubt. Its largest rise ends at a product far above its lowest.", "r²SCAN+rVV10": 1.4, "HSE06-D3(BJ)": 1.49, "rev-vdW-DF2": 1.24, "RPBE": 0.64}], "agreement": {"margin": 0.03, "all methods but RPBE": {"on_each_member's_sign": {"agree": 3, "disagree": 0}, "on_each_pair's_order": {"agree": 3, "disagree": 0}}, "all methods": {"on_each_member's_sign": {"agree": 3, "disagree": 0}, "on_each_pair's_order": {"agree": 2, "disagree": 1}}, "HSE06-D3(BJ) against r²SCAN+rVV10": {"on_each_member's_sign": {"agree": 3, "disagree": 0}, "on_each_pair's_order": {"agree": 3, "disagree": 0}, "mean_difference": 0.05, "mean_absolute_difference_as_percent_of_the_mean_size": 4.5, "mean_absolute_difference_in_changes_between_members_as_percent_of_their_mean_size": 11.7}, "rev-vdW-DF2 against r²SCAN+rVV10": {"on_each_member's_sign": {"agree": 3, "disagree": 0}, "on_each_pair's_order": {"agree": 3, "disagree": 0}, "mean_difference": -0.127, "mean_absolute_difference_as_percent_of_the_mean_size": 11.3, "mean_absolute_difference_in_changes_between_members_as_percent_of_their_mean_size": 11.7}, "RPBE against r²SCAN+rVV10": {"on_each_member's_sign": {"agree": 3, "disagree": 0}, "on_each_pair's_order": {"agree": 2, "disagree": 1}, "mean_difference": -0.263, "mean_absolute_difference_as_percent_of_the_mean_size": 35.4, "mean_absolute_difference_in_changes_between_members_as_percent_of_their_mean_size": 160.0}}}, {"quantity": "the largest rise on the whole way from the reactants to the products, any desorption included, in eV", "methods_and_checks": ["Plane-wave PAW DFT on slabs in VASP 6.6.1, with no zero-point terms. A learned potential proposed the structures, r²SCAN+rVV10 converged them, and any other method is a single point on those. This sort of step missed our check against measurements. Against 4 measured apparent activation energies, of silanes with silica's OH and of water with Al–CH₃, with zero-point terms added, r²SCAN+rVV10 was off by 0.27 eV on average (31% of their mean size), and too low in 2. On the same structures the error was 0.26 eV (30%) in HSE06-D3(BJ), 0.28 eV (33%) in rev-vdW-DF2, 0.48 eV (56%) in RPBE. Of 5 differences over 0.3 eV between those cases, r²SCAN+rVV10 had the right sign in 3, and was off by 0.45 eV (55%) on average. One reference was measured in supercritical CO₂, and one is our slope through two measured rates. No barrier of a metal precursor, or on a nitride, was checked. As a rough test of energies, one molecule's ligand exchanges in r²SCAN+rVV10 released this share of a whole cycle's measured heat, which includes the film's condensation: 72% for Al₂O₃. These checks, and any counts of repeated searches, are from calculations in our DFT code, another code. On our DFT code's structures for 81 cases, VASP's barriers and energies differed from that code's by a mean 0.016 eV in r²SCAN+rVV10 (1.4% of their mean size), by 0.009 eV or less in HSE06-D3(BJ) and RPBE (under 1%), and by 0.031 eV in rev-vdW-DF2 (3%). In the 38 quickest of 64 cases that were repeated whole, r²SCAN+rVV10's values differed by a median 0.013 eV (1%). But three of those searches ended with another path or site, and had values up to fourfold, or 1.5 eV, apart. RPBE has no dispersion term, so can put a state that dispersion binds, as it does a large adsorbed molecule, far too high. The methods' agreement is therefore also counted without it."], "members": [{"member": "Ge", "note": "Its own record lists a doubt. Its barrier is out of a deeper well, in which a ligand has passed to the surface.", "r²SCAN+rVV10": 1.31, "HSE06-D3(BJ)": 1.38, "rev-vdW-DF2": 1.16, "RPBE": 0.81}, {"member": "Si", "note": "Its value was withheld."}, {"member": "Sn", "note": "Its own record lists a doubt. Its barrier is out of a deeper well, in which a ligand has passed to the surface.", "r²SCAN+rVV10": 1.53, "HSE06-D3(BJ)": 1.62, "rev-vdW-DF2": 1.35, "RPBE": 1.44}, {"member": "Zr", "note": "Its own record lists a doubt. Its largest rise ends at a product far above its lowest.", "r²SCAN+rVV10": 1.77, "HSE06-D3(BJ)": 1.88, "rev-vdW-DF2": 1.55, "RPBE": 0.64}], "agreement": {"margin": 0.03, "all methods but RPBE": {"on_each_member's_sign": {"agree": 3, "disagree": 0}, "on_each_pair's_order": {"agree": 3, "disagree": 0}}, "all methods": {"on_each_member's_sign": {"agree": 3, "disagree": 0}, "on_each_pair's_order": {"agree": 1, "disagree": 2}}, "HSE06-D3(BJ) against r²SCAN+rVV10": {"on_each_member's_sign": {"agree": 3, "disagree": 0}, "on_each_pair's_order": {"agree": 3, "disagree": 0}, "mean_difference": 0.09, "mean_absolute_difference_as_percent_of_the_mean_size": 5.9, "mean_absolute_difference_in_changes_between_members_as_percent_of_their_mean_size": 8.7}, "rev-vdW-DF2 against r²SCAN+rVV10": {"on_each_member's_sign": {"agree": 3, "disagree": 0}, "on_each_pair's_order": {"agree": 3, "disagree": 0}, "mean_difference": -0.183, "mean_absolute_difference_as_percent_of_the_mean_size": 11.9, "mean_absolute_difference_in_changes_between_members_as_percent_of_their_mean_size": 15.2}, "RPBE against r²SCAN+rVV10": {"on_each_member's_sign": {"agree": 3, "disagree": 0}, "on_each_pair's_order": {"agree": 1, "disagree": 2}, "mean_difference": -0.573, "mean_absolute_difference_as_percent_of_the_mean_size": 37.3, "mean_absolute_difference_in_changes_between_members_as_percent_of_their_mean_size": 226.1}}}, {"quantity": "the saddle's energy from the gas, in eV", "methods_and_checks": ["Plane-wave PAW DFT on slabs in VASP 6.6.1, with no zero-point terms. A learned potential proposed the structures, r²SCAN+rVV10 converged them, and any other method is a single point on those. This sort of step missed our check against measurements. Against 4 measured apparent activation energies, of silanes with silica's OH and of water with Al–CH₃, with zero-point terms added, r²SCAN+rVV10 was off by 0.27 eV on average (31% of their mean size), and too low in 2. On the same structures the error was 0.26 eV (30%) in HSE06-D3(BJ), 0.28 eV (33%) in rev-vdW-DF2, 0.48 eV (56%) in RPBE. Of 5 differences over 0.3 eV between those cases, r²SCAN+rVV10 had the right sign in 3, and was off by 0.45 eV (55%) on average. One reference was measured in supercritical CO₂, and one is our slope through two measured rates. No barrier of a metal precursor, or on a nitride, was checked. As a rough test of energies, one molecule's ligand exchanges in r²SCAN+rVV10 released this share of a whole cycle's measured heat, which includes the film's condensation: 72% for Al₂O₃. These checks, and any counts of repeated searches, are from calculations in our DFT code, another code. On our DFT code's structures for 81 cases, VASP's barriers and energies differed from that code's by a mean 0.016 eV in r²SCAN+rVV10 (1.4% of their mean size), by 0.009 eV or less in HSE06-D3(BJ) and RPBE (under 1%), and by 0.031 eV in rev-vdW-DF2 (3%). In the 38 quickest of 64 cases that were repeated whole, r²SCAN+rVV10's values differed by a median 0.013 eV (1%). But three of those searches ended with another path or site, and had values up to fourfold, or 1.5 eV, apart. RPBE has no dispersion term, so can put a state that dispersion binds, as it does a large adsorbed molecule, far too high. The methods' agreement is therefore also counted without it."], "members": [{"member": "Ge", "note": "Its own record lists a doubt. Its barrier is out of a deeper well, in which a ligand has passed to the surface.", "r²SCAN+rVV10": -0.56, "HSE06-D3(BJ)": -0.75, "rev-vdW-DF2": -0.45, "RPBE": 0.81}, {"member": "Si", "note": "Its value was withheld."}, {"member": "Sn", "note": "Its own record lists a doubt. Its barrier is out of a deeper well, in which a ligand has passed to the surface.", "r²SCAN+rVV10": -0.76, "HSE06-D3(BJ)": -0.95, "rev-vdW-DF2": -0.44, "RPBE": 1.44}, {"member": "Zr", "note": "Its own record lists a doubt. Its largest rise ends at a product far above its lowest.", "r²SCAN+rVV10": -1.6, "HSE06-D3(BJ)": -1.95, "rev-vdW-DF2": -1.34, "RPBE": 0.27}], "agreement": {"margin": 0.03, "all methods but RPBE": {"on_each_member's_sign": {"agree": 3, "disagree": 0}, "on_each_pair's_order": {"agree": 2, "disagree": 0, "too_close_to_tell": 1}}, "all methods": {"on_each_member's_sign": {"agree": 0, "disagree": 3}, "on_each_pair's_order": {"agree": 2, "disagree": 1}}, "HSE06-D3(BJ) against r²SCAN+rVV10": {"on_each_member's_sign": {"agree": 3, "disagree": 0}, "on_each_pair's_order": {"agree": 3, "disagree": 0}, "mean_difference": -0.243, "mean_absolute_difference_as_percent_of_the_mean_size": 25.0, "mean_absolute_difference_in_changes_between_members_as_percent_of_their_mean_size": 15.4}, "rev-vdW-DF2 against r²SCAN+rVV10": {"on_each_member's_sign": {"agree": 3, "disagree": 0}, "on_each_pair's_order": {"agree": 2, "disagree": 0, "too_close_to_tell": 1}, "mean_difference": 0.23, "mean_absolute_difference_as_percent_of_the_mean_size": 23.6, "mean_absolute_difference_in_changes_between_members_as_percent_of_their_mean_size": 20.2}, "RPBE against r²SCAN+rVV10": {"on_each_member's_sign": {"agree": 0, "disagree": 3}, "on_each_pair's_order": {"agree": 2, "disagree": 1}, "mean_difference": 1.81, "mean_absolute_difference_as_percent_of_the_mean_size": 186.3, "mean_absolute_difference_in_changes_between_members_as_percent_of_their_mean_size": 79.8}}}, {"quantity": "the adsorption energy, in eV", "methods_and_checks": ["Plane-wave PAW DFT on slabs in VASP 6.6.1, with no zero-point terms. A learned potential proposed the structures, r²SCAN+rVV10 converged them, and any other method is a single point on those. This sort of step missed our check against measurements. Against 4 measured apparent activation energies, of silanes with silica's OH and of water with Al–CH₃, with zero-point terms added, r²SCAN+rVV10 was off by 0.27 eV on average (31% of their mean size), and too low in 2. On the same structures the error was 0.26 eV (30%) in HSE06-D3(BJ), 0.28 eV (33%) in rev-vdW-DF2, 0.48 eV (56%) in RPBE. Of 5 differences over 0.3 eV between those cases, r²SCAN+rVV10 had the right sign in 3, and was off by 0.45 eV (55%) on average. One reference was measured in supercritical CO₂, and one is our slope through two measured rates. No barrier of a metal precursor, or on a nitride, was checked. As a rough test of energies, one molecule's ligand exchanges in r²SCAN+rVV10 released this share of a whole cycle's measured heat, which includes the film's condensation: 72% for Al₂O₃. These checks, and any counts of repeated searches, are from calculations in our DFT code, another code. On our DFT code's structures for 81 cases, VASP's barriers and energies differed from that code's by a mean 0.016 eV in r²SCAN+rVV10 (1.4% of their mean size), by 0.009 eV or less in HSE06-D3(BJ) and RPBE (under 1%), and by 0.031 eV in rev-vdW-DF2 (3%). In the 38 quickest of 64 cases that were repeated whole, r²SCAN+rVV10's values differed by a median 0.013 eV (1%). But three of those searches ended with another path or site, and had values up to fourfold, or 1.5 eV, apart. RPBE has no dispersion term, so can put a state that dispersion binds, as it does a large adsorbed molecule, far too high. The methods' agreement is therefore also counted without it."], "members": [{"member": "Ge", "note": "Its own record lists a doubt. Its barrier is out of a deeper well, in which a ligand has passed to the surface.", "r²SCAN+rVV10": -1.21, "HSE06-D3(BJ)": -1.45, "rev-vdW-DF2": -0.98, "RPBE": 0.48}, {"member": "Si", "note": "Its own record lists a doubt.", "r²SCAN+rVV10": -1.69, "HSE06-D3(BJ)": -2.05, "rev-vdW-DF2": -1.35, "RPBE": 0.75}, {"member": "Sn", "note": "Its own record lists a doubt. Its barrier is out of a deeper well, in which a ligand has passed to the surface.", "r²SCAN+rVV10": -1.73, "HSE06-D3(BJ)": -1.96, "rev-vdW-DF2": -1.42, "RPBE": 0.08}, {"member": "Zr", "note": "Its own record lists a doubt. In its adsorbed state a bond of the surface's own has already changed. Its largest rise ends at a product far above its lowest.", "r²SCAN+rVV10": -3.0, "HSE06-D3(BJ)": -3.43, "rev-vdW-DF2": -2.58, "RPBE": -0.38}], "agreement": {"margin": 0.03, "all methods but RPBE": {"on_each_member's_sign": {"agree": 4, "disagree": 0}, "on_each_pair's_order": {"agree": 5, "disagree": 1}}, "all methods": {"on_each_member's_sign": {"agree": 1, "disagree": 3}, "on_each_pair's_order": {"agree": 4, "disagree": 2}}, "HSE06-D3(BJ) against r²SCAN+rVV10": {"on_each_member's_sign": {"agree": 4, "disagree": 0}, "on_each_pair's_order": {"agree": 5, "disagree": 1}, "mean_difference": -0.315, "mean_absolute_difference_as_percent_of_the_mean_size": 16.5, "mean_absolute_difference_in_changes_between_members_as_percent_of_their_mean_size": 13.3}, "rev-vdW-DF2 against r²SCAN+rVV10": {"on_each_member's_sign": {"agree": 4, "disagree": 0}, "on_each_pair's_order": {"agree": 6, "disagree": 0}, "mean_difference": 0.325, "mean_absolute_difference_as_percent_of_the_mean_size": 17.0, "mean_absolute_difference_in_changes_between_members_as_percent_of_their_mean_size": 11.1}, "RPBE against r²SCAN+rVV10": {"on_each_member's_sign": {"agree": 1, "disagree": 3}, "on_each_pair's_order": {"agree": 5, "disagree": 1}, "mean_difference": 2.14, "mean_absolute_difference_as_percent_of_the_mean_size": 112.2, "mean_absolute_difference_in_changes_between_members_as_percent_of_their_mean_size": 63.2}}}, {"quantity": "the reaction energy, in eV", "methods_and_checks": ["Plane-wave PAW DFT on slabs in VASP 6.6.1, with no zero-point terms. A learned potential proposed the structures, r²SCAN+rVV10 converged them, and any other method is a single point on those. This sort of step missed our check against measurements. Against 4 measured apparent activation energies, of silanes with silica's OH and of water with Al–CH₃, with zero-point terms added, r²SCAN+rVV10 was off by 0.27 eV on average (31% of their mean size), and too low in 2. On the same structures the error was 0.26 eV (30%) in HSE06-D3(BJ), 0.28 eV (33%) in rev-vdW-DF2, 0.48 eV (56%) in RPBE. Of 5 differences over 0.3 eV between those cases, r²SCAN+rVV10 had the right sign in 3, and was off by 0.45 eV (55%) on average. One reference was measured in supercritical CO₂, and one is our slope through two measured rates. No barrier of a metal precursor, or on a nitride, was checked. As a rough test of energies, one molecule's ligand exchanges in r²SCAN+rVV10 released this share of a whole cycle's measured heat, which includes the film's condensation: 72% for Al₂O₃. These checks, and any counts of repeated searches, are from calculations in our DFT code, another code. On our DFT code's structures for 81 cases, VASP's barriers and energies differed from that code's by a mean 0.016 eV in r²SCAN+rVV10 (1.4% of their mean size), by 0.009 eV or less in HSE06-D3(BJ) and RPBE (under 1%), and by 0.031 eV in rev-vdW-DF2 (3%). In the 38 quickest of 64 cases that were repeated whole, r²SCAN+rVV10's values differed by a median 0.013 eV (1%). But three of those searches ended with another path or site, and had values up to fourfold, or 1.5 eV, apart. RPBE has no dispersion term, so can put a state that dispersion binds, as it does a large adsorbed molecule, far too high. The methods' agreement is therefore also counted without it."], "members": [{"member": "Ge", "note": "Its own record lists a doubt. In RPBE another of its products lies lower. Its barrier is out of a deeper well, in which a ligand has passed to the surface.", "r²SCAN+rVV10": -0.62, "HSE06-D3(BJ)": -0.83, "rev-vdW-DF2": -0.41, "RPBE": 0.75}, {"member": "Si", "note": "Its own record lists a doubt.", "r²SCAN+rVV10": -1.33, "HSE06-D3(BJ)": -1.64, "rev-vdW-DF2": -1.11, "RPBE": 0.08}, {"member": "Sn", "note": "Its own record lists a doubt. Its barrier is out of a deeper well, in which a ligand has passed to the surface.", "r²SCAN+rVV10": -0.61, "HSE06-D3(BJ)": -0.81, "rev-vdW-DF2": -0.38, "RPBE": 0.81}, {"member": "Zr", "note": "Its own record lists a doubt. Its largest rise ends at a product far above its lowest.", "r²SCAN+rVV10": -1.8, "HSE06-D3(BJ)": -2.12, "rev-vdW-DF2": -1.51, "RPBE": -0.11}], "agreement": {"margin": 0.03, "all methods but RPBE": {"on_each_member's_sign": {"agree": 4, "disagree": 0}, "on_each_pair's_order": {"agree": 5, "disagree": 0, "too_close_to_tell": 1}}, "all methods": {"on_each_member's_sign": {"agree": 1, "disagree": 3}, "on_each_pair's_order": {"agree": 5, "disagree": 0, "too_close_to_tell": 1}}, "HSE06-D3(BJ) against r²SCAN+rVV10": {"on_each_member's_sign": {"agree": 4, "disagree": 0}, "on_each_pair's_order": {"agree": 5, "disagree": 0, "too_close_to_tell": 1}, "mean_difference": -0.26, "mean_absolute_difference_as_percent_of_the_mean_size": 23.9, "mean_absolute_difference_in_changes_between_members_as_percent_of_their_mean_size": 10.7}, "rev-vdW-DF2 against r²SCAN+rVV10": {"on_each_member's_sign": {"agree": 4, "disagree": 0}, "on_each_pair's_order": {"agree": 5, "disagree": 0, "too_close_to_tell": 1}, "mean_difference": 0.237, "mean_absolute_difference_as_percent_of_the_mean_size": 21.8, "mean_absolute_difference_in_changes_between_members_as_percent_of_their_mean_size": 5.8}, "RPBE against r²SCAN+rVV10": {"on_each_member's_sign": {"agree": 1, "disagree": 3}, "on_each_pair's_order": {"agree": 5, "disagree": 0, "too_close_to_tell": 1}, "mean_difference": 1.47, "mean_absolute_difference_as_percent_of_the_mean_size": 135.1, "mean_absolute_difference_in_changes_between_members_as_percent_of_their_mean_size": 22.7}}}]}